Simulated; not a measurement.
{"formula": "Ca3Mg4Ga4", "space_group": "Immm", "property": "Bader charges", "method": {"name": "r²SCAN, with Bader's analysis of the density", "program": "our DFT code", "known_error": "In our tests on over 100 crystals, our DFT code's and VASP's mean charges of an element differed by 0.01 e in the median, and by about 0.3 e at most, in perchlorates, where our DFT code's match a calculation with all the electrons."}, "notes": ["Sites are numbered by element in the order of the structure's list, and are given only where an element's atoms differ by 0.05 e or more.", "A Bader charge is not an oxidation state: in a salt it's usually smaller, and in an alloy it also counts how the atoms share the space.", "Our own script averages the atoms' charges, and gives any maximum of the density on a bond between two like atoms of a non-metal or metalloid to those atoms.", "Electrons between the atoms, as in an electride, count as an atom's unless the density has a maximum there."], "values": {"mean_charges_e": {"Ca": 1.34, "Mg": 1.34, "Ga": -2.35}, "charges_of_unlike_sites_e": {"Ca1": 1.4, "Ca2": 1.32, "Ga1": -1.84, "Ga2": -2.86}, "mean_basin_volumes_Å3": {"Ca": 15.8, "Mg": 9.0, "Ga": 43.8}}, "structure": {"cell": {"a": 4.505, "b": 7.638, "c": 15.042}, "sites": [["Ca", "2a", 0, 0, 0], ["Ca", "4j", 0.5, 0, 0.3787], ["Mg", "8l", 0, 0.3059, 0.3276], ["Ga", "4h", 0, 0.1706, 0.5], ["Ga", "4i", 0, 0, 0.2198]], "relaxed_in": "r²SCAN", "starting_structure": "a calculated one from the Alexandria database"}, "ground_state": {"method": "r²SCAN", "program": "our DFT code", "energy_above_hull_meV_per_atom": 18, "magnetic_order": "none"}, "run_times": {"this_property": ["Our DFT code, r²SCAN single point with Bader charges (11 atoms, 432 k-points): 12 s on 16 vCPUs (AMD EPYC)."]}}